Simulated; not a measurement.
{"series": "Ions by the loss of F from SiFClₙBr, in the gas", "what_changes": "the number of Cl ligands, n", "about": "These values are gathered from the members' own records, and the series may have further members that aren't given here. A pair of members is compared in the methods that have both. The methods disagree on it if two put it in opposite orders, each by more than any stated margin, and it's otherwise too close to tell if one is within that margin. Signs are counted likewise. A percentage is null where the mean size is within the margin. Agreement between methods doesn't show that they're right.", "quantities": [{"quantity": "the threshold at 0 K of dissociative attachment, with the electron on what is lost, in eV", "methods_and_checks": ["A threshold is the least energy that an electron has to bring for the parts at rest, with no barrier or resonance calculated, and a negative one means that the step gives out energy. Single points in PySCF, in a triple-zeta basis with diffuse functions (quadruple zeta for CCSD(T)), on ωB97X-D3(BJ) structures, with a shared spin–orbit shift and, unless the value is vertical, zero-point energy. A member may never have been made. Each ion has the lowest form that any start reached. Other isomers weren't searched for, and may lie lower. Thresholds of attachment aren't checked against measurements."], "members": [{"member": "e⁻ + SiFBr → SiBr + F⁻", "ωB97M-V": 3.0, "PBE0-D3(BJ)": 2.83, "r²SCAN-D4": 2.88, "B2GP-PLYP-D3(BJ)": 2.84, "CCSD(T)": 2.91}, {"member": "e⁻ + SiFClBr → SiClBr + F⁻", "ωB97M-V": 1.15, "PBE0-D3(BJ)": 1.41, "r²SCAN-D4": 1.6, "B2GP-PLYP-D3(BJ)": 1.29, "CCSD(T)": 1.29}, {"member": "e⁻ + SiFCl2Br → SiCl2Br + F⁻", "ωB97M-V": 3.23, "PBE0-D3(BJ)": 3.03, "r²SCAN-D4": 3.07, "B2GP-PLYP-D3(BJ)": 3.1, "CCSD(T)": 3.25}], "agreement": {"margin": 0.05, "all methods": {"on_each_member's_sign": {"agree": 3, "disagree": 0}, "on_each_pair's_order": {"agree": 3, "disagree": 0}}, "PBE0-D3(BJ) against ωB97M-V": {"on_each_member's_sign": {"agree": 3, "disagree": 0}, "on_each_pair's_order": {"agree": 3, "disagree": 0}, "mean_difference": -0.0367, "mean_absolute_difference_as_percent_of_the_mean_size": 8.5, "mean_absolute_difference_in_changes_between_members_as_percent_of_their_mean_size": 22.1}, "r²SCAN-D4 against ωB97M-V": {"on_each_member's_sign": {"agree": 3, "disagree": 0}, "on_each_pair's_order": {"agree": 3, "disagree": 0}, "mean_difference": 0.0567, "mean_absolute_difference_as_percent_of_the_mean_size": 9.9, "mean_absolute_difference_in_changes_between_members_as_percent_of_their_mean_size": 29.3}, "B2GP-PLYP-D3(BJ) against ωB97M-V": {"on_each_member's_sign": {"agree": 3, "disagree": 0}, "on_each_pair's_order": {"agree": 3, "disagree": 0}, "mean_difference": -0.05, "mean_absolute_difference_as_percent_of_the_mean_size": 5.8, "mean_absolute_difference_in_changes_between_members_as_percent_of_their_mean_size": 14.4}, "CCSD(T) against ωB97M-V": {"on_each_member's_sign": {"agree": 3, "disagree": 0}, "on_each_pair's_order": {"agree": 3, "disagree": 0}, "mean_difference": 0.0233, "mean_absolute_difference_as_percent_of_the_mean_size": 3.4, "mean_absolute_difference_in_changes_between_members_as_percent_of_their_mean_size": 11.1}}}, {"quantity": "the threshold at 0 K of dissociative ionisation, in eV", "methods_and_checks": ["A threshold is the least energy that an electron has to bring for the parts at rest, with no barrier or resonance calculated, and a negative one means that the step gives out energy. Single points in PySCF, in a triple-zeta basis with diffuse functions (quadruple zeta for CCSD(T)), on ωB97X-D3(BJ) structures, with a shared spin–orbit shift and, unless the value is vertical, zero-point energy. A member may never have been made. Each ion has the lowest form that any start reached. Other isomers weren't searched for, and may lie lower. The check that follows covers only the members that are marked as within it. On 16 measured thresholds of dissociative ionisation (of halomethanes, three hydrides and three carbonyls), ωB97M-V is off by a mean of 0.25 eV (2.1%), which passes the limit of 3% that was set beforehand, as do its trends."], "members": [{"member": "e⁻ + SiFBr → SiBr⁺ + F + 2 e⁻", "ωB97M-V": 13.44, "PBE0-D3(BJ)": 13.45, "r²SCAN-D4": 13.6, "B2GP-PLYP-D3(BJ)": 13.43, "CCSD(T)": 13.52}, {"member": "e⁻ + SiFClBr → SiClBr⁺ + F + 2 e⁻", "ωB97M-V": 13.93, "PBE0-D3(BJ)": 13.91, "r²SCAN-D4": 14.04, "B2GP-PLYP-D3(BJ)": 13.96, "CCSD(T)": 14.06}, {"member": "e⁻ + SiFCl2Br → SiCl2Br⁺ + F + 2 e⁻", "ωB97M-V": 14.24, "PBE0-D3(BJ)": 14.11, "r²SCAN-D4": 14.24, "B2GP-PLYP-D3(BJ)": 14.19, "CCSD(T)": 14.34}], "agreement": {"margin": 0.05, "all methods": {"on_each_member's_sign": {"agree": 3, "disagree": 0}, "on_each_pair's_order": {"agree": 3, "disagree": 0}}, "PBE0-D3(BJ) against ωB97M-V": {"on_each_member's_sign": {"agree": 3, "disagree": 0}, "on_each_pair's_order": {"agree": 3, "disagree": 0}, "mean_difference": -0.0467, "mean_absolute_difference_as_percent_of_the_mean_size": 0.4, "mean_absolute_difference_in_changes_between_members_as_percent_of_their_mean_size": 17.5}, "r²SCAN-D4 against ωB97M-V": {"on_each_member's_sign": {"agree": 3, "disagree": 0}, "on_each_pair's_order": {"agree": 3, "disagree": 0}, "mean_difference": 0.09, "mean_absolute_difference_as_percent_of_the_mean_size": 0.6, "mean_absolute_difference_in_changes_between_members_as_percent_of_their_mean_size": 20.0}, "B2GP-PLYP-D3(BJ) against ωB97M-V": {"on_each_member's_sign": {"agree": 3, "disagree": 0}, "on_each_pair's_order": {"agree": 3, "disagree": 0}, "mean_difference": -0.01, "mean_absolute_difference_as_percent_of_the_mean_size": 0.2, "mean_absolute_difference_in_changes_between_members_as_percent_of_their_mean_size": 10.0}, "CCSD(T) against ωB97M-V": {"on_each_member's_sign": {"agree": 3, "disagree": 0}, "on_each_pair's_order": {"agree": 3, "disagree": 0}, "mean_difference": 0.103, "mean_absolute_difference_as_percent_of_the_mean_size": 0.7, "mean_absolute_difference_in_changes_between_members_as_percent_of_their_mean_size": 6.3}}}, {"quantity": "the threshold at 0 K of dissociative attachment, with the electron on what remains, in eV", "methods_and_checks": ["A threshold is the least energy that an electron has to bring for the parts at rest, with no barrier or resonance calculated, and a negative one means that the step gives out energy. Single points in PySCF, in a triple-zeta basis with diffuse functions (quadruple zeta for CCSD(T)), on ωB97X-D3(BJ) structures, with a shared spin–orbit shift and, unless the value is vertical, zero-point energy. A member may never have been made. Each ion has the lowest form that any start reached. Other isomers weren't searched for, and may lie lower. Thresholds of attachment aren't checked against measurements."], "members": [{"member": "e⁻ + SiFBr → SiBr⁻ + F", "ωB97M-V": 5.1, "PBE0-D3(BJ)": 4.64, "r²SCAN-D4": 4.7, "B2GP-PLYP-D3(BJ)": 4.91, "CCSD(T)": 4.9}, {"member": "e⁻ + SiFClBr → SiClBr⁻ + F", "ωB97M-V": 3.27, "PBE0-D3(BJ)": 3.2, "r²SCAN-D4": 3.41, "B2GP-PLYP-D3(BJ)": 3.34, "CCSD(T)": 3.32}, {"member": "e⁻ + SiFCl2Br → SiCl2Br⁻ + F", "ωB97M-V": 3.47, "PBE0-D3(BJ)": 3.39, "r²SCAN-D4": 3.59, "B2GP-PLYP-D3(BJ)": 3.54, "CCSD(T)": 3.6}], "agreement": {"margin": 0.05, "all methods": {"on_each_member's_sign": {"agree": 3, "disagree": 0}, "on_each_pair's_order": {"agree": 3, "disagree": 0}}, "PBE0-D3(BJ) against ωB97M-V": {"on_each_member's_sign": {"agree": 3, "disagree": 0}, "on_each_pair's_order": {"agree": 3, "disagree": 0}, "mean_difference": -0.203, "mean_absolute_difference_as_percent_of_the_mean_size": 5.2, "mean_absolute_difference_in_changes_between_members_as_percent_of_their_mean_size": 21.3}, "r²SCAN-D4 against ωB97M-V": {"on_each_member's_sign": {"agree": 3, "disagree": 0}, "on_each_pair's_order": {"agree": 3, "disagree": 0}, "mean_difference": -0.0467, "mean_absolute_difference_as_percent_of_the_mean_size": 5.6, "mean_absolute_difference_in_changes_between_members_as_percent_of_their_mean_size": 29.5}, "B2GP-PLYP-D3(BJ) against ωB97M-V": {"on_each_member's_sign": {"agree": 3, "disagree": 0}, "on_each_pair's_order": {"agree": 3, "disagree": 0}, "mean_difference": -0.0167, "mean_absolute_difference_as_percent_of_the_mean_size": 2.8, "mean_absolute_difference_in_changes_between_members_as_percent_of_their_mean_size": 14.2}, "CCSD(T) against ωB97M-V": {"on_each_member's_sign": {"agree": 3, "disagree": 0}, "on_each_pair's_order": {"agree": 3, "disagree": 0}, "mean_difference": -0.00667, "mean_absolute_difference_as_percent_of_the_mean_size": 3.2, "mean_absolute_difference_in_changes_between_members_as_percent_of_their_mean_size": 18.0}}}]}